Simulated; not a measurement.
{"formula": "Ta3V3Ir2", "space_group": "R32", "property": "Bader charges", "method": {"name": "r²SCAN, with Bader's analysis of the density", "program": "our DFT code", "known_error": "In our tests on over 100 crystals, our DFT code's and VASP's mean charges of an element differed by 0.01 e in the median, and by about 0.3 e at most, in perchlorates, where our DFT code's match a calculation with all the electrons."}, "notes": ["A Bader charge is not an oxidation state: in a salt it's usually smaller, and in an alloy it also counts how the atoms share the space.", "Our own script averages the atoms' charges, and gives any maximum of the density on a bond between two like atoms of a non-metal or metalloid to those atoms.", "Electrons between the atoms, as in an electride, count as an atom's unless the density has a maximum there.", "The values leave out spin–orbit coupling."], "values": {"mean_charges_e": {"Ta": 0.75, "V": 0.84, "Ir": -2.37}, "mean_basin_volumes_Å3": {"Ta": 14.8, "V": 10.6, "Ir": 23.0}}, "structure": {"cell": {"a": 7.01, "c": 8.614}, "sites": [["Ta", "9d", 0.7471, 0, 0], ["V", "9e", 0.2468, 0, 0.5], ["Ir", "6c", 0, 0, 0.2521]], "relaxed_in": "r²SCAN", "starting_structure": "a calculated one from the Open Quantum Materials Database"}, "ground_state": {"method": "r²SCAN", "program": "our DFT code", "energy_above_hull_meV_per_atom": 26, "magnetic_order": "none"}, "run_times": {"this_property": ["Our DFT code, r²SCAN single point with Bader charges (8 atoms, 686 k-points): 64 s on 4 vCPUs (AMD EPYC)."]}}